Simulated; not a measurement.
{"title": "The binding of Ta–H pairs in Mo", "host": {"structure": "body-centred cubic", "space_group": "Im-3m (229)", "sites_in_the_supercell": 108, "its_shortest_side_Å": 13.4}, "method": "Plane-wave PAW DFT in VASP 6.6.1, at 0 K and with no zero-point energy, in one periodic supercell of the ideal crystal. The learned potential PET-MAD proposed starts, and r²SCAN relaxed them. PBEsol and RPBE are single points on those structures, scaled to each one's own volume, and might themselves prefer others. All three share r²SCAN's corrections for a denser k-mesh and for elastic images. Relaxations were at a fixed lattice, at 420 eV on a 2×2×2 Γ-centred mesh. The pairs' began shaken, and any symmetry that they nearly ended with was then made exact. The guests' values are from final single points at 500 eV, on a 3×3×3 Γ-centred mesh, with Gaussian smearing of 0.2 eV extrapolated to none. The denser mesh is 5×5×5 Γ-centred, with r²SCAN's density held, so VASP warns of its stress and forces, which aren't used. The potential relaxed 38 placings of the pair, and r²SCAN 3 of those: the nearest few, and the potential's lowest. So a lower form, or a bound one further apart, can have been missed. Sites are compared without the correction for images, with a replaced atom going to the bulk. Alone, Ta was first relaxed without spin, and then given a starting moment in the final point. No lone moment over 0.15 μB lasted, and the pairs ran without spin. A run with spin began with a few cycles of PBEsol+U, which aren't meant to converge, so that its moments started full. No value has a U.", "definitions": "A binding energy is the total energy of the two lone guests' cells, less that of the pair's cell and the perfect one, so it's positive where they attract. It's corrected for each cell's elastic energy with its periodic images, by point dipoles in an anisotropic continuum, from r²SCAN's stresses and stiffness in all three methods. Each guest is on the site that r²SCAN found lowest for it alone, of those listed as tried, and may shift in a pair. Only the lowest place of each sort is given, and another, such as a second kind of void, can lie within 0.03 eV. The host lacks only the atoms that the guests replace. No further vacancy, antisite or third guest takes part, and nothing precipitates, though any of those may lie far lower. Spins are collinear, with no spin–orbit coupling. A relaxation volume is that by which the free crystal would swell, and a moment is that in the atom's own sphere. A guest's neighbours are the host's atoms up to 0.35 Å beyond its nearest. A lone guest's offset of under 0.1 Å from its site may only be left from a shaken start.", "lab_check": "Pairs of a substitutional and an interstitial guest missed our mark against measurements. For O with Ti, V and Ta in Nb, r²SCAN binds too weakly by 0.19, 0.14 and 0.24 eV (27, 25 and 80%), so its mean error is 37% of their mean binding, where the mark was 30%. The signs and the order are right. Those measurements (Lauf and Altstetter, Acta Metall. 27, 1979) rest on a model of trapping in alloys of a few per cent. No other host, and no interstitial but O, was checked.", "known_errors": "The cell's size is probably the largest error. Going from 108 to 256 atoms moved r²SCAN's binding energy of the closest pair by 0.004 eV (2%) for Al–Al in Cu and 0.005 (10%) for Cu–Cu in Al, but by 0.08 (48%) for Ti–O in Al, whose greatest fell by 0.06 (60%). So one of under about 0.1 eV may be the cell's, even where the methods agree. Relaxing at the coarser settings can leave 0.02 eV, which is 20% of a weak binding of 0.1 eV. In five cases, denser meshes moved r²SCAN's by up to 0.024 eV (at most 14% of a case's largest), and the other two methods', with the shared correction, by up to 0.04 (at most 42%). In two, a higher cutoff with harder datasets moved them by up to 0.008 eV (5%). Those tests moved a lone guest's relaxation volume by up to 1.3 Å³ (20%). A harder search with the same potential, from another seed, found no lower pair in 6 of 6 cases. All these tests were in Al or Cu, but for one of the self-consistent mesh in Mo. Halving the smearing moves a binding energy by 0.005 eV on average (5% of a weak one), and by up to 0.025. No second code has repeated these values.", "host's_volume_per_atom_Å³": {"r²SCAN": 15.7, "PBEsol": 15.36, "RPBE": 16.04}, "lone_guests_in_r²SCAN": {"Ta": {"site": "in place of Mo", "neighbours_Å": "8 Mo at 2.75", "off_its_site_Å": 0.0, "Bader_charge": 0.6, "moment_μB": 0.0, "relaxation_volume_Å³": 2.0, "principal_elastic_dipoles_eV": [3.5, 3.5, 3.5]}, "H": {"site": "between the sites", "other_sites_tried_eV_above_it": {"off-centre in a vacancy of Mo": 2.04}, "neighbours_Å": "4 Mo at 1.84", "Bader_charge": -0.53, "relaxation_volume_Å³": 3.1, "principal_elastic_dipoles_eV": [4.8, 5.4, 5.4]}}, "pairs": [{"distance_Å": 1.9, "binding_energy_eV": {"r²SCAN": 0.047, "PBEsol": 0.033, "RPBE": 0.034}, "of_which_the_corrections_eV": {"for_images": 0.004, "to_the_densest_mesh": -0.004}, "r²SCAN": {"shared_neighbours": 2, "change_in_relaxation_volume_Å³": 0.0, "host's_largest_move_Å": 0.09, "Ta": {"neighbours_Å": "2 Mo at 2.73, 2 Mo at 2.75, 2 Mo at 2.78, 2 Mo at 2.84", "off_its_site_Å": 0.05, "Bader_charge": 0.68}, "H": {"neighbours_Å": "2 Mo at 1.82, 1 Mo at 1.83", "Bader_charge": -0.56}}}, {"distance_Å": 2.85, "binding_energy_eV": {"r²SCAN": 0.05, "PBEsol": 0.05, "RPBE": 0.044}, "of_which_the_corrections_eV": {"for_images": 0.004, "to_the_densest_mesh": -0.001}, "r²SCAN": {"shared_neighbours": 2, "change_in_relaxation_volume_Å³": 0.0, "host's_largest_move_Å": 0.08, "Ta": {"neighbours_Å": "2 Mo at 2.75, 4 Mo at 2.76, 2 Mo at 2.78", "off_its_site_Å": 0.01, "Bader_charge": 0.62}, "H": {"neighbours_Å": "4 Mo at 1.84", "Bader_charge": -0.53}}}, {"distance_Å": 3.62, "binding_energy_eV": {"r²SCAN": 0.02, "PBEsol": 0.018, "RPBE": 0.017}, "of_which_the_corrections_eV": {"for_images": 0.004, "to_the_densest_mesh": -0.001}, "r²SCAN": {"shared_neighbours": 1, "change_in_relaxation_volume_Å³": 0.0, "host's_largest_move_Å": 0.08, "Ta": {"neighbours_Å": "1 Mo at 2.74, 2 Mo at 2.75, 5 Mo at 2.76", "off_its_site_Å": 0.0, "Bader_charge": 0.61}, "H": {"neighbours_Å": "2 Mo at 1.83, 2 Mo at 1.84", "Bader_charge": -0.53}}}], "greatest_binding_energy_of_these_eV": {"r²SCAN": 0.05, "PBEsol": 0.05, "RPBE": 0.044}, "the_methods'_agreement": {"the_closest_form": "attracts in r²SCAN, PBEsol and RPBE", "each_method's_lowest_form": "attracts in r²SCAN, PBEsol and RPBE", "methods_that_prefer_another_form_than_r²SCAN's_by_over_0.02_eV": "none"}, "pairing_constant": {"about": "The number of pairs over the product of the lone guests' numbers, all three counted per host atom, in a dilute solution at equilibrium. It's summed over the listed forms that bind, each by its number of orientations, and has no vibrational or magnetic entropy, so it's good only to an order of magnitude at best. It's less sure where a lone guest rattles on its site, as F does in Cu, whose 24 orientations could as well count as one. The guests may not move fast enough to reach it.", "log10_at_100_°C": {"r²SCAN": 1.7, "PBEsol": 1.6, "RPBE": 1.6}, "log10_at_400_°C": {"r²SCAN": 1.5, "PBEsol": 1.4, "RPBE": 1.4}}, "atoms_near_r²SCAN's_lowest_pair_Å": "Ta 0.00 0.00 0.00; H 0.00 -2.37 1.58; Mo -1.65 -1.56 1.59; Mo 1.65 -1.56 1.59; Mo 0.00 -3.20 -0.06; Mo 0.00 -3.20 3.23; Mo -1.59 1.58 -1.58; Mo 1.59 1.58 -1.58; Mo 1.59 1.59 1.60; Mo -1.59 1.59 1.60; Mo 1.59 -1.60 -1.59; Mo -1.59 -1.60 -1.59; Mo -1.59 -4.75 1.58; Mo 1.59 -4.75 1.58; Mo 0.00 0.01 3.18; Mo 0.00 3.15 0.01; Mo 0.00 -0.01 -3.16; Mo 3.17 0.00 0.00; Mo -3.17 0.00 0.00", "run_times": ["a reference's energy against its size, by r²SCAN in VASP (1 atoms): 62 s on 32 vCPUs (AMD EPYC).", "a reference's energy against its size, by PBEsol in VASP (1 atoms): 46 s on 32 vCPUs (AMD EPYC).", "a reference's energy against its size, by RPBE in VASP (1 atoms): 48 s on 32 vCPUs (AMD EPYC).", "a relaxation by r²SCAN at the quick settings, in VASP, 9 runs (108 to 109 atoms): 2,053 to 7,196 s each on 32 vCPUs (AMD EPYC, Intel Xeon).", "the strained host, for its stiffness, by r²SCAN in VASP, 6 runs (1 atoms): 311 to 1,766 s each on 32 vCPUs (AMD EPYC).", "tests of the perfect cell for a distortion and a moment, by r²SCAN in VASP (108 atoms): 12,443 s on 32 vCPUs (AMD EPYC).", "a single point by r²SCAN at the final settings, and on a denser mesh with its density held, in VASP, 7 runs (108 to 109 atoms): 4,574 to 14,722 s each on 32 vCPUs (AMD EPYC, Intel Xeon).", "a search with the learned potential PET-MAD, 6 runs: 44 to 189 s each on 8 vCPUs (AMD EPYC).", "a single point by PBEsol at the final settings, in VASP, 6 runs (108 to 109 atoms): 833 to 2,410 s each on 32 vCPUs (AMD EPYC, Intel Xeon).", "a single point by RPBE at the final settings, in VASP, 6 runs (108 to 109 atoms): 1,046 to 6,477 s each on 32 vCPUs (AMD EPYC, Intel Xeon)."]}